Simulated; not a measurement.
{"formula": "Cu2O", "space_group": "Pn-3m", "property": "point defect", "of": {"defect": "Pm on Cu's site"}, "method": {"name": "r²SCAN supercell at one k-point, searched from several starting structures in PBEsol, corrected for its size, and set against HSE06's band edges, with the energies of the states that are stable or nearly so from a larger supercell of 120 atoms, with the 4f electrons of Pm held in the core, as many as Pm³⁺ has", "program": "VASP 6.6.1, with our DFT code for the band edges and the permittivity, and pydefect 0.10.1 for the correction", "known_error": "This sort of defect wasn't checked systematically, but donors' levels deeper than 0.1 eV were 0.4 eV from measured ones on average, and anion vacancies' 0.6 eV; any level at which the 4f shell of Pm gains or loses an electron is missing, and so is any charge that needs one; formation energies were 0.5 eV off for Schottky and Frenkel pairs, nearly all in halides, and a like calculation of neutral oxygen vacancies was 0.8 eV off; those tests had no larger supercell."}, "notes": ["Charges from +2 to 0 were calculated, in a supercell of 54 atoms whose images lie 9.5 Å apart. There, at one mean-value k-point, away from Γ, VASP relaxed seven defect structures with PBEsol, and then, with r²SCAN, the best at each charge that the defect held. A relaxation stops, often at its first step in the second functional, once it is predicted to gain under 4 meV more in the first or 8 meV in the second, and that gain is counted. One that runs out of steps may have up to 50 meV left. The size correction (after Kumagai and Oba) uses a static permittivity of 9.2.", "The 4f electrons of Pm are held in the core, so any band edge, level or trapping that they would bring is left out.", "O₂ is taken as no richer than at 1000 K and 1 bar, and all else is at 0 K.", "The remaining notes are on the crystal's structure and ground state.", "r²SCAN binds monovalent Cu in oxides too weakly against divalent Cu and the metal, by about 0.1 eV for each Cu atom in our test against measurement. So it makes Cu₂O unstable against CuO and Cu, though the real one is stable.", "r²SCAN puts Cu's and Ag's filled d levels too high, so such a compound's gap is typically 0.8 to 1.5 eV too narrow, and can close."], "caution": "Some of these results are doubtful; see the notes after them.", "structure": {"origin_choice": 2, "cell": {"a": 4.246}, "sites": [["Cu", "4b", 0, 0, 0], ["O", "2a", 0.25, 0.25, 0.25]], "relaxed_in": "r²SCAN", "starting_structure": "a measured one from the Crystallography Open Database"}, "values": {"host_band_gap_eV": 2.03, "stable_charges": [2, 1], "further_charges_may_be_stable": true, "transition_levels": [{"charges": "+2/+1", "above_valence_band_eV": null, "below_conduction_band_eV": null}], "formation_energy_with_fermi_level_at_valence_band_top_eV": {"+2": 1.52, "+1": null}, "formation_energy_with_fermi_level_in_mid_gap_eV": 3.55, "growth_for_these_energies": {"favours_the_defect": "most", "chemical_potentials_from_elements_at_0_K_eV": {"Pm": -6.94, "Cu": 0.0}, "in_equilibrium_with": ["the phases into which the crystal would decompose, in its place", "elemental Cu", "solid Pm₂CuO₄ (structure by analogy)"]}}, "ground_state": {"method": "r²SCAN", "program": "our DFT code", "energy_above_hull_meV_per_atom": 27, "magnetic_order": "none"}, "notes_on_the_results": {"notes": ["Aligned by the mean electrostatic potential, HSE06's valence-band top lies 0.85 eV below r²SCAN's, and its conduction-band bottom 0.39 eV above r²SCAN's, whose gap is 0.79 eV with the supercell's settings. Unless it is said below, a deep level stays put while those edges move, so its depth changes by that edge's shift.", "With r²SCAN, VASP also relaxed the states that are stable or nearly so in a larger supercell, of 120 atoms whose images lie 12.7 Å apart, and corrected them likewise. That changed their energies by −1.04 eV at +2. The results include those changes, while the structures and any other state's energy are the first cell's. Counting from the valence-band top, the first cell alone gave (+2/+1) not settled; (+1/0) not settled. A still larger cell might move the formation energy by up to as much again, either way.", "The level (+2/+1) isn't settled: at a charge of +1, no state was found that holds its electron, but with a calculated band mass of 0.92 free-electron masses that would be bound too tightly for a hydrogen-like model. It isn't known whether the defect can turn negative.", "At a charge of +2, it has 2 O at 2.23 Å, where Cu had 2 O at 1.84 Å.", "These energies put the crystal 27 meV per atom above its competing phases of other formulas, which is within the functional's error, so it is taken as level with them, which narrows the chemical potentials' range or fixes them.", "These further numbers aren't settled. With a calculated band mass of 0.92 free-electron masses, a hydrogen-like model would bind the electron at a charge of +1 by roughly 0.59 eV, though it doesn't hold for so tight an orbit.", "Whether a charge more negative than +1 is stable isn't known, since that turns on an energy that this method can't give.", "These numbers aren't settled, and are only for information. With the Fermi level at the valence-band top, the formation energy came out at 3.30 eV or less at a charge of +1 and 5.18 eV or less at 0. A bound isn't a run's energy, but that of the next charge with a weakly bound carrier added.", "At a charge of +2 the larger supercell changed the energy by far more than is usual, so the two cells may have relaxed to different structures, and the energies and levels there are less sure. Only the nearest neighbours are listed, so longer bonds may be left out."]}, "run_times": {"this_property": ["Our DFT code, r²SCAN single point (6 atoms, 108 k-points): 4 s on 4 vCPUs (AMD EPYC).", "Our DFT code, HSE06 single point (6 atoms, 256 k-points): 11 s on 16 vCPUs (AMD EPYC).", "Our DFT code, r²SCAN single point with band energies (6 atoms, 256 k-points, bands at 4 k-points): 6 s on 4 vCPUs (AMD EPYC).", "Our DFT code, r²SCAN DFPT Γ-point phonons, permittivity and Born charges with their ground state (6 atoms, 500 k-points, 500-point k-mesh for the density and further k-points of its own for the field's response): 13 s on 16 vCPUs (AMD EPYC).", "pydefect, finite-size charge corrections, 5 runs: 2 to 3 s each on 4 vCPUs, summing to 11 s.", "Its runs, timed or not, include those on the perfect crystal, and any on an element, but not those behind its hull of competing phases."]}}